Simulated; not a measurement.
{"formula": "V3Ir", "space_group": "Pm-3n", "property": "relaxed structure and ground state", "method": {"name": "r²SCAN0", "program": "dft", "in_general": "The crystal is relaxed with density functional theory in a plane-wave PAW code, using r²SCAN0, a hybrid of r²SCAN with a quarter of exact exchange, with spin. DFT starts from a learned potential's guess (PET-MAD or PET-OMat) where that lies near the starting structure, and from the starting structure too where the guess goes far. A few collinear magnetic orders are tried wherever a moment survives, and the relaxation keeps the starting symmetry unless such an order lowers it. All this is at 0 K, for perfectly ordered crystals, without zero-point energy, spin–orbit coupling, a Hubbard U or long-range dispersion forces. Here r²SCAN relaxes each crystal first and searches its magnetic orders. r²SCAN0 then relaxes it again on a coarser k-mesh, and its energy is corrected to the usual mesh by the change that r²SCAN shows between the two. In HSE06, where we tested it, that leaves an error of about 2 meV per atom in an insulator, and up to 20 in a metal. Where both functionals give a crystal no moments and a gap of over 0.15 eV, and r²SCAN shows that the coarser mesh displaces its structure, that is corrected in the same way."}, "notes": ["r²SCAN0 began from r²SCAN's result, and ran on a coarser k-mesh. Its energy is corrected to the usual mesh by the change that r²SCAN shows between the two, which in a metal leaves it uncertain by 5 to 20 meV per atom."], "values": {"volume_Å3_per_atom": 13.13, "density_g_per_cm3": 10.91, "formation_energy_eV_per_atom": -0.651, "band_gap_eV": 0.0, "magnetic_order": "none"}, "structure": {"cell": {"a": 4.718}, "sites": [["V", "6c", 0.25, 0, 0.5], ["Ir", "2a", 0, 0, 0]], "relaxed_in": "r²SCAN0", "starting_structure": "a measured one from the Crystallography Open Database", "before_relaxation": {"space_group": "Pm-3n", "cell": {"a": 4.786}, "sites": [["V", "6c", 0.25, 0, 0.5], ["Ir", "2a", 0, 0, 0]]}}, "measured": ["Measured at an unlisted temperature: a = 4.786 Å (Giessen et al., Journal of the Less-Common Metals 13, 62, 1967; COD 1523683). The relaxed volume is 4.2% smaller."], "notes_on_the_results": {"notes": ["Relaxed V₃Ir: space group Pm-3n, 8 atoms in the primitive cell, 13.13 Å³ per atom, 10.91 g/cm³", "Neighbours: V has 10 V (2 at 2.36 and 8 at 2.89 Å) and 4 Ir at 2.64 Å. Ir has 12 V at 2.64 Å [icosahedron].", "Formation energy: −0.651 eV per atom, from bcc V (space group Im-3m, ferromagnetic in the lowest state that our search found in r²SCAN0, unlike the real metal) and fcc Ir (space group Fm-3m).", "Magnetism: no moments. No lower state with moments came from a search in r²SCAN, or from a start with high spins in r²SCAN0.", "r²SCAN had relaxed the crystal to 13.45 Å³ per atom.", "Band gap (r²SCAN0): none, so it is a metal."]}, "run_times": {"this_calculation": ["r²SCAN single point, 10 runs (8 atoms): from 2 s (432 k-points, light settings) to 50 s (500 k-points, spin-polarised, light settings) on 4 vCPUs, summing to 2.5 min.", "r²SCAN single point, 3 runs (16 atoms, spin-polarised, light settings): from 27 s (6×6×6 k-mesh) to 75 s (250 k-points) on 16 vCPUs, summing to 2.3 min.", "r²SCAN relaxation (8 atoms, 500 k-points, 4 steps): 24 s on 4 vCPUs (AMD EPYC).", "r²SCAN0 single point, 3 runs (8 atoms, 108 k-points): from 19 s to 2.3 min (spin-polarised) on 16 vCPUs (AMD EPYC), summing to 3.4 min.", "r²SCAN0 relaxation (8 atoms, 108 k-points, 5 steps): 93 s on 16 vCPUs (Intel Xeon).", "Together these used 2.1 vCPU-hours."]}}